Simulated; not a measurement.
{"formula": "TlGdZnSe3", "space_group": "Cmcm", "property": "band gap", "method": {"name": "HSE06, without phonons or spin–orbit coupling, but for the values that name the coupling", "program": "dft", "known_error": "In our tests on 150 semiconductors to which it gave 1 to 4 eV, HSE06 missed the measured gap by 0.3 eV on average, and was up to about 1 eV too narrow in ionic ones."}, "notes": ["Whether the gap is direct is judged in the zone of the magnetic cell, which is twice as large as the crystal's primitive cell and folds its bands.", "That is with the moments along c, and is only an estimate, since a magnet's band edges may be other states in the two methods.", "The remaining notes are on the crystal's structure and ground state.", "r²SCAN+rVV10 can choose the wrong magnetic order, or give one to a crystal that really has none."], "caution": "The crystal's structure or ground state is in some doubt; see the notes after the results.", "values": {"band_gap_eV": 2.69, "gap_type": "indirect", "least_direct_gap_eV": 2.73, "band_gap_with_spin_orbit_eV": 2.58}, "structure": {"cell": {"a": 4.111, "b": 14.351, "c": 10.936}, "sites": [["Tl", "4c", 0, 0.2512, 0.25], ["Gd", "4a", 0, 0, 0], ["Zn", "4c", 0, 0.5392, 0.25], ["Se", "4c", 0, 0.9347, 0.25], ["Se", "8f", 0, 0.3679, 0.5642]], "relaxed_in": "r²SCAN+rVV10", "starting_structure": "a calculated one from the Open Quantum Materials Database"}, "ground_state": {"method": "r²SCAN+rVV10", "program": "dft", "energy_above_hull_meV_per_atom": 31, "band_gap_eV": 2.19, "band_gap_with_spin_orbit_eV": 2.08, "magnetic_order": "antiferromagnetic"}, "notes_on_the_results": {"notes": ["The gap with spin–orbit coupling is HSE06's, less the 0.11 eV that the coupling takes from the gap in r²SCAN+rVV10 on this structure.", "The remaining notes are on the crystal's structure and ground state.", "The ground state's band edges weren't searched for again with spin–orbit coupling, so its gap with that may be too wide."]}, "run_times": {"this_property": ["HSE06 single point with band energies (24 atoms, 12 k-points, bands at 10 k-points, spin-polarised): 93 s on 32 vCPUs (Intel Xeon)."]}}